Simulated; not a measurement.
{"formula": "CsRhMo2O8", "space_group": "P-3m1", "property": "band gap", "method": {"name": "HSE06, without phonons or spin–orbit coupling, but for the values that name the coupling", "program": "dft", "known_error": "In our tests on 13 compounds of Ru, Rh or Os without moments, to which it gave under 2.3 eV, HSE06's gap was always wider than the measured one, by 0.35 eV on average."}, "notes": ["If this gap lies between the filled and the empty d levels of Rh, excitations within that shell can absorb light far below it.", "HSE06's band edges were sought on its k-mesh, at points where the ground state's bands lie at or near their edges, and where its own levels pointed to a narrower gap. So a place that symmetry doesn't fix is usually taken from those bands, and is only rough.", "Coordinates of k are in the reciprocal axes of the conventional cell."], "values": {"band_gap_eV": 3.45, "gap_type": "indirect", "valence_top_at": "L", "conduction_bottom_at": "near k = (0.17, 0.17, 0.49)", "least_direct_gap_eV": 3.62, "least_direct_gap_at": "L", "band_gap_with_spin_orbit_eV": 3.43}, "structure": {"cell": {"a": 5.721, "c": 8.01}, "sites": [["Cs", "1a", 0, 0, 0], ["Rh", "1b", 0, 0, 0.5], ["Mo", "2d", "1/3", "2/3", 0.2885], ["O", "2d", "1/3", "2/3", 0.0732], ["O", "6i", 0.162, 0.838, 0.3547]], "relaxed_in": "r²SCAN", "starting_structure": "a calculated one from the Open Quantum Materials Database"}, "ground_state": {"method": "r²SCAN", "program": "dft", "energy_above_hull_meV_per_atom": 11, "band_gap_eV": 2.08, "magnetic_order": "none"}, "notes_on_the_results": {"notes": ["The gap with spin–orbit coupling is HSE06's, less the 0.02 eV that the coupling takes from the gap in r²SCAN on this structure.", "The remaining notes are on the crystal's structure and ground state.", "The crystal lies 11 meV per atom above another structure of this formula, one built by analogy with a form of CsMnMo₂O₈, in space group C2/m."]}, "run_times": {"this_property": ["HSE06 single point with band energies (12 atoms, 48 k-points, bands at 5 k-points): 18 s on 16 vCPUs (AMD EPYC).", "r²SCAN+SOC single point with band energies (12 atoms, 48 k-points, with a search for the band edges over many further k-points): 16 s on 16 vCPUs (Intel Xeon).", "Together these used 9.1 vCPU-minutes.", "Of these, the runs added for a study of the band edges with spin–orbit coupling (methods run: r²SCAN+SOC) used 4.3 vCPU-minutes.", "A calculation may also rest on runs that weren't added for it."]}}